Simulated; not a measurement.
{"reaction": "CoF3 → CoF2 + F", "what": "Loss of F from cobalt trifluoride as a radical, in the gas", "about": "Each species is calculated as one uncharged molecule in vacuum, in its lowest form found, whatever its form in a real solid, liquid or vapour. Molecules are chosen to fill series, and some have never been made.", "series": ["Loss of F from MF3 as a radical, in the gas", "Loss of X from CoX3 as a radical, in the gas", "Loss of F from CoFₙ as a radical, in the gas"], "method": {"program": "The DFT code, in Gaussian basis sets, with all electrons and scalar relativity (X2C).", "structures": "Shapes, conformers and spins were searched with the learned potential OrbMol-v2. The lowest few of each spin were then relaxed in PBE0-D3(BJ), which also gave the harmonic vibrations. That used x2c-TZVPPall on C and H, and the energies' basis on other atoms.", "energies": "Single points on those structures, each with a search for lower electronic states, in x2c-TZVPPall (quadruple zeta from K on) with added diffuse functions, and with no counterpoise correction. Open shells are unrestricted, and so is a singlet where that lowers it. Each species has the spin that is lowest in ωB97M-V, which is the main method. ωB97M(2) is a double hybrid. Its second-order term can fail badly for a partly filled d shell, above all in the first row.", "CCSD(T)": "On restricted Hartree–Fock orbitals, in x2c-TZVPPall, plus MP2's change on going to x2c-QZVPPall with added diffuse functions. Hf to Hg instead have cc-pwCVTZ-PP and cc-pwCVQZ-PP, with core potentials. The valence is correlated, with any shells just under it, and the rest is frozen. It isn't extrapolated to a complete basis. Where CCSD(T)'s reference wasn't Hartree–Fock's lowest determinant, both runs of MP2 kept that reference, by maximum overlap. ", "thermal_terms": "An ideal gas at 1 bar, of rigid rotors with PBE0-D3(BJ)'s unscaled harmonic vibrations. The entropy of modes under about 100 cm⁻¹ is damped by Grimme's formula. Only one conformer counts, so entropies and free energies of floppy molecules are rough. All the methods share these terms, and the spin–orbit shift.", "charges_and_bond_orders": "Intrinsic charges and spin populations come from the DFT code's own form of intrinsic atomic orbitals, and bond orders are Wiberg–Mayer indices in similar orbitals.", "spin_orbit_coupling": "Only degenerate radicals' first-order lowering is counted, from their PBE0 orbitals, or for a free atom from the DFT code's built-in PBE atom."}, "check_against_measurements": "On 30 measured transition metals' bond enthalpies (nearly all to F, Cl or methyl, and none of them to Zr or Hf), ωB97M-V is off by a mean of 18 kJ/mol (4.8%), and passes the marks that were set beforehand. Its changes between like molecules are 23% off, and 47 of the 49 clear ones have the right sign. The other methods' mean errors are PBE0-D3(BJ) 3.7%, r²SCAN-D4 6.2%, ωB97M(2) 5.3%, CCSD(T) 3.8% on 25. CCSD(T)'s leaves out 1 case with a free Cu atom or opposed spins, withheld by a rule made after this check showed that such values can be far off.", "check_of_the_search": "Of 139 random reactions that were searched again, with 2.5 times the effort and other random starts, 0 of 263 species and 2 of 32 saddles came out over 4 kJ/mol lower. The largest fall in a barrier was 41 kJ/mol (13%). The reaction enthalpies moved by a mean of 0.1 kJ/mol (0.04%). That leaves out 1 whose repeat hadn't ended.", "doubts": ["Some of these results are doubtful; see the notes after them."], "products_less_reactants": {"enthalpy_at_298_K_kJ_per_mol": {"ωB97M-V": 276.2, "PBE0-D3(BJ)": 286.5, "r²SCAN-D4": 344.6, "ωB97M(2)": 282.0, "CCSD(T)": 294.1}, "agreement": "The 5 values agree on its sign. They span 68 kJ/mol, or 25% of ωB97M-V's.", "its_parts_kJ_per_mol": {"ωB97M-V electronic energy": 288.8, "spin–orbit shift": -10.8, "PBE0-D3(BJ) zero-point energy": -5.7, "heating to 298 K": 4.0}, "PBE0-D3(BJ)_entropy_at_298_K_J_per_mol_K": 111, "ωB97M-V_Gibbs_energy_at_1_bar_kJ_per_mol": {"298 K": 243, "500 K": 220, "700 K": 196}, "D3(BJ)_dispersion's_part_of_PBE0's_value_kJ_per_mol": 1.2}, "the_broken_bond_in_PBE0-D3(BJ)": {"ligand": "F", "distances_Å": {"Co–F": 1.716}, "bond_order": 0.64, "relaxed_force_constant_N_per_m": 449, "ligand's_intrinsic_charge_e": -0.61, "ligand's_Bader_charge_e": -0.61, "electronic_energy_to_part_the_unrelaxed_fragments_kJ_per_mol": 358, "their_relaxation_afterwards_kJ_per_mol": {"the rest": -59, "the ligand": 0}}, "ceilings_on_the_rate": {"method": "A rough ceiling, as no path was searched: the equilibrium constant, times the rate at which the two products would rejoin if every collision of hard spheres 5 Å across did so, and at most kT/h. A barrier to rejoining, a change of spin or the need to line up makes the real rate lower, perhaps by powers of ten. It's the forward rate alone, in the high-pressure limit, so a small molecule at a reactor's pressure can be far slower, and a surface far faster. The rates aren't checked against measurements, and an error of 10 kJ/mol changes one 8-fold at 300 °C. The methods share their entropies, whose error can be tenfold too, and isn't in the spread.", "200 °C": {"log10_of_the_rate_per_s": {"ωB97M-V": -14.6, "PBE0-D3(BJ)": -15.8, "r²SCAN-D4": -22.2, "ωB97M(2)": -15.3, "CCSD(T)": -16.6}, "spread_across_methods_in_powers_of_ten": 7.5, "in_ωB97M-V": {"set_by": "the products' parting", "ΔH_kJ_per_mol": 278, "log10_of_the_prefactor_of_exp(−ΔH/RT)_per_s": 16.1}}, "300 °C": {"log10_of_the_rate_per_s": {"ωB97M-V": -9.3, "PBE0-D3(BJ)": -10.2, "r²SCAN-D4": -15.5, "ωB97M(2)": -9.8, "CCSD(T)": -10.9}, "spread_across_methods_in_powers_of_ten": 6.2, "in_ωB97M-V": {"set_by": "the products' parting", "ΔH_kJ_per_mol": 279, "log10_of_the_prefactor_of_exp(−ΔH/RT)_per_s": 16.2}}, "400 °C": {"log10_of_the_rate_per_s": {"ωB97M-V": -5.5, "PBE0-D3(BJ)": -6.3, "r²SCAN-D4": -10.8, "ωB97M(2)": -6.0, "CCSD(T)": -6.9}, "spread_across_methods_in_powers_of_ten": 5.3, "in_ωB97M-V": {"set_by": "the products' parting", "ΔH_kJ_per_mol": 280, "log10_of_the_prefactor_of_exp(−ΔH/RT)_per_s": 16.2}}}, "species": [{"species": "CoF3", "name": "cobalt trifluoride", "formula": "CoF3", "spin": "quintet", "⟨S²⟩_in_ωB97M-V": 6.012, "spins_tried": ["singlet", "triplet", "quintet"], "starts_relaxed": {"by the learned potential": 42, "by DFT, until clearly higher": 15}, "in_PBE0-D3(BJ)": {"bonds_to_the_centre": [{"ligand": "F", "count": 3, "distances_Å": {"Co–F": 1.716}, "bond_order": 0.64, "relaxed_force_constant_N_per_m": 449, "ligand's_intrinsic_charge_e": -0.61}], "angles_degrees": {"F–Co–F": [120]}, "centre's_charge_e": {"intrinsic": 1.82, "Bader": 1.83}, "centre's_intrinsic_spin_population": 3.15, "dipole_moment_D": 0.0, "highest_filled_level_eV": -11.09, "orbital_gap_eV": 5.87, "zero_point_energy_kJ_per_mol": 15.9, "entropy_at_298_K_J_per_mol_K": 308, "strongest_harmonic_infrared_bands_[cm⁻¹,km/mol]": [[162, 70], [750, 330]], "atoms_Å": "Co 0.000 0.000 0.000; F 0.343 1.024 -1.333; F 1.211 -0.312 1.175; F -1.554 -0.711 0.158"}}, {"species": "CoF2", "name": "cobalt difluoride", "formula": "CoF2", "spin": "quartet", "⟨S²⟩_in_ωB97M-V": 3.765, "spins_tried": ["doublet", "quartet"], "starts_relaxed": {"by the learned potential": 14, "by DFT, until clearly higher": 6}, "in_PBE0-D3(BJ)": {"bonds_to_the_centre": [{"ligand": "F", "count": 2, "distances_Å": {"Co–F": 1.731}, "bond_order": 0.52, "relaxed_force_constant_N_per_m": 408, "ligand's_intrinsic_charge_e": -0.71}], "angles_degrees": {"F–Co–F": [180]}, "centre's_charge_e": {"intrinsic": 1.41, "Bader": 1.41}, "centre's_intrinsic_spin_population": 2.81, "dipole_moment_D": 0.0, "highest_filled_level_eV": -8.89, "orbital_gap_eV": 4.93, "zero_point_energy_kJ_per_mol": 10.2, "entropy_at_298_K_J_per_mol_K": 261, "strongest_harmonic_infrared_bands_[cm⁻¹,km/mol]": [[162, 78], [771, 222]], "atoms_Å": "Co 0.000 0.000 0.000; F 1.620 -0.147 0.593; F -1.619 0.148 -0.594"}}, {"species": "F", "name": "fluorine atom", "formula": "F", "smiles": "[F]", "spin": "doublet", "⟨S²⟩_in_ωB97M-V": 0.752}], "notes_on_the_results": {"doubts": ["CCSD(T) is unsure for CoF3, whose T1 diagnostic is 0.041.", "The DFT code warned of CoF2 in r²SCAN-D4 (unstable start), so that method's value is less sure.", "The DFT code warned of CoF2 in CCSD(T) (reference not lowest), so that method's value is less sure."]}, "run_times": ["search over shapes, conformers and spins, with the learned potential OrbMol-v2, 2 runs (3 to 4 atoms): 12 to 27 s each on 4 vCPUs (AMD EPYC).", "PBE0-D3(BJ) relaxations and vibrations, in the DFT code, 3 runs (1 to 4 atoms): 4 to 1,394 s each on 4 vCPUs (AMD EPYC).", "single points in four functionals, with PBE0's charges and bond orders, in the DFT code, 3 runs (1 to 4 atoms): 3 to 106 s each on 4 vCPUs (AMD EPYC).", "CCSD(T) in a triple-zeta basis, and MP2 in a quadruple-zeta one, in the DFT code (4 atoms): 91 s on 8 vCPUs (AMD EPYC).", "CCSD(T) in a triple-zeta basis, and MP2 in a quadruple-zeta one, in the DFT code, 3 runs (1 to 3 atoms): 4 to 115 s each on 4 vCPUs (AMD EPYC).", "PBE0-D3(BJ) single points of the two unrelaxed fragments, in the DFT code (3 atoms): 9 s on 4 vCPUs (AMD EPYC)."]}